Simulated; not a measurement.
{"film": "NiSi", "face": "NiSi(111)", "precursor": "NiCl2", "co_reactants": ["SiH3Cl"], "about": "A calculated cycle of thermal atomic layer deposition (ALD), in growth on one face of the film itself, so it says nothing of nucleation on another material. Its values are calculated, and use a measurement only where they say so. The precursor and the process may never have been tried, and volatility wasn't calculated. * marks an adsorbed species, (g) a gas and (s) a solid. Formulas show which atoms are joined, and no multiple bonds.", "caveat": "In rev-vdW-DF2's tests of this slab with Cl, CO and an adatom, a finer k-mesh than the energies' moved an energy of adsorption by up to 0.01 eV (0.8%), a wider cell (where the site was the same) by 0.009 eV (0.7%), and more held layers by 0.03 eV (2.3%), where the percentages are of those energies' mean size.", "series": ["Thermal ALD on NiSi(111) with SiH3Cl, in which the metal's precursor changes", "Thermal ALD on NiSi(111) from NiCl2, in which the co-reactant changes", "Thermal ALD from NiCl2 and SiH3Cl, in which the film or its face changes"], "conditions": "NiCl2 at 10 Pa for 2 s, then SiH3Cl at 100 Pa for 10 s, each followed by 5 s in vacuum. Single NiCl2 units are in equilibrium with larger molecules, which are taken to land as such units with no barrier.", "method": {"slab": "The slab was cut from the crystal at rev-vdW-DF2's lattice (a = 5.156, b = 3.364, c = 5.600 Å), and is 8.2 Å thick, with its lowest 57% of atoms held and Ni and Si outermost. In rev-vdW-DF2 it had the lowest surface energy, by only 1 to 3%, of 39 endings of 9 low-index faces that aren't polar, each in its smallest cell, at chemical potentials midway between those of the film's equilibria with its two neighbouring solids.", "dft": "Plane-wave PAW DFT in our DFT code. Each adsorbed fragment and each step was calculated alone on a slab about 11 to 14 Å wide. Learned potentials proposed poses and paths, and rev-vdW-DF2 gave the structures and the adsorbates' harmonic vibrations. r²SCAN+rVV10, optB88-vdW and RPBE are single points on those. optB88-vdW is close kin to rev-vdW-DF2, so their agreement shows little. RPBE has no dispersion, and can leave a molecule unbound on those structures, which acts as a false barrier to its landing, so its kinetics means little for bulky precursors.", "network": "The steps were listed by rule: the loss of each ligand, the scissions of small fragments, chosen transfers of H and of ligands, and the ways to volatile products. A step outside that list may be faster. A metal complex or silane that any of our cycles doses is taken only in the pose in which it lands, even where a step makes it on the face. Some have a form that is lower by 0.2 to about 2 eV, so such a step can be far too slow.", "rates": "Harmonic transition-state theory, on the adsorbates' own modes less a saddle's lowest, with those under 50 cm⁻¹ raised to that, and ideal gases with their full entropy. There's no tunnelling, and equivalent paths count once. Diffusion and a molecule's landing in its adsorbed state are assumed to have no barrier. An atom joins or leaves a solid, with no barrier, as a bare adatom. On a flat face a lone one usually lies well above the solid, so the last ligand may leave more easily at a real step or island. A metal atom can also do so with one of the face's O, as at a kink, and in a further run with one halogen. Either can give etching, which may or may not be real. Where DFT's layers of a compound film's own elements, or of Al or Zn, gather into islands, atoms also pass straight between those and the solids, which can speed etching as well as growth, though a step's values are a lone adatom's. Other atoms first have to leave theirs.", "simulation": "Our own mean-field rate equations, with 15 sites a nm² and nothing fitted to measurements, ran from the clean face for up to 100 cycles. Residues can go on building up for thousands, so even a growth that isn't marked as still changing may later fall, or stop. By-products never return, one with a metal, Si or B but no C or H leaves no faster than its vapour pressure in that functional allows (where it isn't also a reactant, and the calculated solids and 100 Pa of O2 can make it up; RPBE's is often many powers of ten above the others', and can give false etching), and the face keeps its structure. In a cycle, residues stay on top and block the face, and a solid that their chemical potentials favour is only noted. The precursor was also run by itself, on the steps that all its cycles on this face share, and once more with its metal's carbides, nitrides, oxides and phosphides free to grow and one atomic layer of the film within reach. Any carbon of its own can also become graphite, with no barrier, in a third such run, and in no other. In those three its own O, and its N except on a nitride, are crowded as its other fragments are. No other solid has a surface of its own, so the model can miss the growth of an oxide that ends a real window. The cycles ended sooner only where they repeated exactly, or were very slow to integrate. Any others are marked as still changing if their deposit varied by over 5% plus 0.005 atoms a nm² in the last 30, unless they swing. A swing's mean can depend on the time steps. The metal and each calculated compound of the film's two elements can grow, with no barrier to nucleation or to mixing, though a bare metal atom reaches a compound only through its pure solid, and one atomic layer of the earlier film can react in each cycle, or in the whole of a reactant's run by itself. Many windows rest on that depth. Si or B that nothing takes up stays adsorbed, so its dose limits itself by assumption. Bare foreign adatoms that are under 1e-20 a site name no solid, unless the face also holds islands of them, or bare carbon chains.", "crowding": "A fragment's binding weakens as in DFT's layers of it, or of one with the same two or more atoms other than H, and steeply beyond the densest, which a small cell can make too sharp for a large ligand. Any other, and NH3, is raised by the layer's spreading pressure times its van der Waals footprint, and if it's volatile by at most its binding. Any attraction in DFT's layers is left out, unless single atoms gather into islands. A gas with a calculated vapour pressure counts as volatile above 1e-4 Pa, a sharp switch that can itself start or stop the growth. Only this cycle's own layers lend their curves, so another cycle on this face may crowd the same fragment differently. A molecule that may lie on top of the layer takes almost no room, so one that evaporates slowly can pile up past a layer. A metal complex's saddle is raised as its reactants are, and any other by the mean of its two sides. There are no hydrogen bonds between unlike species, so NH3 and H2O are hindered too much. In 5678 of our rev-vdW-DF2 calculations of a fragment or a saddle in a layer of another, made after this rule was chosen, the mean rise was 0.52 eV, and 0.80 eV by this rule, whose mean error was 0.50 eV (77% of the rises' mean size). 40% of those layers were of O, CO, Cl or F, and 75% on pure metals. A full layer can jam, since a step's products need their whole size in it, which can give a false lack of growth. Growth can be very sensitive to those sizes: making one residue 7% smaller cut one cycle's a hundredfold, and giving fragments that differ only in H their own sizes, in place of one, moved some onsets by over 200 K, in several functionals alike. The model also assumes that H crowds only H, that bare metal atoms crowd only each other, that a co-reactant's own O, N, halogen, Si, B, Al or Zn species crowd only each other (but for O beside a halide or oxide precursor), and that all the rest crowd each other. In DFT's layers those groups do crowd each other. The assumption stands in for a real layer's defects and for reactions on top of it, so the groups' amounts can add up to more than a real face holds. One further run has a single group."}, "checks_against_measurements": ["This model missed our pass mark against published processes (70% of each outcome right, and temperatures within 50 K, better than guessing their median and 75% in order). So did an earlier version, whose cases guided its changes. It ran at its own doses, on flat faces, and is fitted to no case, but wasn't built blind to any. Growth counted, self-limited or not, at any temperature that the paper tried, unless one foreign solid stayed favoured. The figures are rev-vdW-DF2's. Its new cases are too few for a pass. Of 6 processes that grew the metal, it grew it in 3, but all of those are just old cases with one more dose. In 6 that grew an oxide or a nitride, it grew no metal, but nothing else either. For 7 precursors, its temperatures of decomposition were a mean 219 K from the published ones (42% of the absolute temperature; +162 K with its sign), or 120 K (23%; +40 K) if their carbon can become graphite, against 85 K for guessing their median. Many of the published ones are only upper bounds, and one is disputed. On the old cases, which are no test of the changes, it grew the metal in 19 of the 24 that did (RPBE in 4, and rev-vdW-DF2 in 2 if every adsorbate crowds every other), and wrongly in 3 of the 11 that didn't. It was off by 78 K (16%; +58 K) in 18 lowest reported temperatures of growth, against 47 K for guessing, and by 267 K (50%; +255 K) in 8 of decomposition, or 126 K (24%; +37 K) with graphite, against 86 K. Temperatures outside 50 to 650 °C count as those ends, and without graphite 9 of the 15 precursors didn't decompose below 650 °C. Most of the processes that grew the metal burn the ligands of Ru, Rh or Ir, and none confirms the model's growth from a chloride, or of a silicide or an aluminide.", "Against the tabulated enthalpies of 26 whole reactions of 12 precursors (halides, carbonyls and RuO₄), for each molecule of precursor, the mean absolute error was 1.57 eV (47% of the mean size) in rev-vdW-DF2, 1.59 (47%) in r²SCAN+rVV10, 1.94 (57%) in optB88-vdW and 1.76 (52%) in RPBE. Every one was too far uphill in every method, so the methods' spread doesn't show this error. VASP repeated three of them in all but RPBE, and was a further 0.05 to 0.36 eV uphill (2% to 13% of the error). In rev-vdW-DF2, 93 differences between them of over 0.3 eV (5.1 on average) were 15% off, and 95% had the right sign. So rev-vdW-DF2 missed our pass mark (0.5 eV and 15%). For 3 that burn two precursors' ligands, the mean absolute error was 5.53 eV (8.9% of the mean size) in rev-vdW-DF2, 4.46 (7.1%) in r²SCAN+rVV10, 5.67 (9.1%) in optB88-vdW and 4.88 (7.8%) in RPBE. So rev-vdW-DF2 missed our pass mark (the same).", "Against 15 barriers of small molecules on Ru, Rh, Ir and NiAl, derived from measurements (three are those of functionals that match molecular beams, one of them RPBE), the mean absolute error was 0.41 eV (46% of the mean size) in rev-vdW-DF2, 0.50 (55%) in r²SCAN+rVV10, 0.35 (39%) in optB88-vdW and 0.16 (18%) in RPBE. On average rev-vdW-DF2 put the 7 from the gas 0.56 eV (77%) too low, the 5 splittings on the surface 0.29 eV (31%) too low and the 3 recombinations 0.28 eV (22%) too high. In rev-vdW-DF2, 29 differences between them of over 0.2 eV (0.87 on average) were 58% off, and 86% had the right sign. So rev-vdW-DF2 missed our pass mark (0.2 eV and 25%, with differences under 50% off and 85% right in sign). RPBE met it. Trends between faces are barely tested. No measured case had a halogen, a precursor or a large ligand, or was on Mo or a silicide.", "Against 9 binding energies of H, O and small molecules on Ru, Rh and Ir, derived from measurements, the mean absolute error was 0.33 eV (29% of the mean size) in rev-vdW-DF2, 0.49 (43%) in r²SCAN+rVV10, 0.33 (29%) in optB88-vdW and 0.29 (25%) in RPBE. In rev-vdW-DF2, all of them were too strong. RPBE's error is mostly that of NH₃ and two alkanes, which it binds too weakly or not at all. In rev-vdW-DF2, 7 differences between them of over 0.2 eV (0.61 on average) were 25% off, and 100% had the right sign. So rev-vdW-DF2 missed our pass mark (0.2 eV and 25%, with differences under 50% off and 85% right in sign). Trends between faces are barely tested. No measured case had a halogen, a precursor or a large ligand, or was on Mo or a compound."], "this_network": {"fragments": 23, "steps": {"with a saddle": 29, "dropped, since a fragment of theirs falls apart by itself": 1}, "layers": 7}, "how_steps_are_given": "Each functional's list is the reaction energy and the barrier (electronic, in eV), and log10 of the rate constant per second at 200, 300 and 400 °C. All are for the bare face, and count from reactants that lie apart, so crowding changes them. A rate is the constant times each reactant's coverage, and a landing's is for one site at its dose's pressure. The bonds and the prefactor are rev-vdW-DF2's, and the prefactor goes with the electronic barrier at 300 °C. The lists of fastest steps rank only scissions, chosen transfers and desorption, and not additions or most other reverse steps, which may be faster.", "cycle": {"simulation": "rev-vdW-DF2's at 275 °C", "outcome": "self-limited growth; a dose converts or removes nearly all of the main solid within reach, so the amounts may depend on that assumed depth", "its last cycle's balance for each Ni atom, to two figures, without traces but with side reactions, which an endless supply of gas can make huge": "0.14 [NiCl2]2(g) + 0.72 NiCl2(g) + 1.7 SiH3Cl(g) → 0.019 Ni3Si2(s) + 0.08 Ni2Si(s) + 0.78 NiSi(s) + 0.19 SiCl4(g) + 0.56 SiCl2(g) + 0.56 Cl2(g) + 2.2 H2(g) + 0.63 HCl(g)", "doubt": "For its gases to leave at 275 °C, the model's crowding has to weaken their binding: Cl2's by at least 3.0 eV. On a real face they may stay, or react in another way.", "route": "One closed route along that cycle's net flows, for one unit of NiSi. Others run beside it, so its net reaction needn't be the balance.", "net": {"reaction": "NiCl2(g) + SiH3Cl(g) → NiSi(s) + Cl2(g) + H2(g) + HCl(g)", "electronic energy, and free energy at 200, 300 and 400 °C with each gas at 1 bar, in eV": {"rev-vdW-DF2": [-0.16, -0.5, -0.56, -0.62], "r²SCAN+rVV10": [0.49, 0.15, 0.09, 0.03], "optB88-vdW": [0.16, -0.18, -0.24, -0.31], "RPBE": [0.6, 0.26, 0.2, 0.14]}, "agreement": "The functionals disagree on the sign at 300 °C, where they differ by up to 0.76 eV, or 279% of its mean size.", "by_other_methods": {"about": "Enthalpy at 298 K, partly from measurement. The gases and the solid's free atoms are in each method, in Gaussians, with rev-vdW-DF2's vibrations. The atoms condense by their elements' measured enthalpies of sublimation (CRC Handbook, 2000), and a compound forms from its elements in rev-vdW-DF2. It has no spin–orbit coupling, whose lowering of a heavy atom would put deposition further downhill. No rate or simulation uses it. Against the tabulated enthalpies of 12 reductions of gaseous halides and oxides by H₂, the mean absolute error was 0.46 eV (20% of the mean size) in ωB97M-V, 0.55 (23%) in ωB97M(2) and 0.35 (15%) in CCSD(T). So ωB97M-V missed our pass mark (0.5 eV and 15%). On the 26 reactions by which the slabs' methods were checked, the mean absolute error was 0.72 eV (21% of the mean size) in ωB97M-V, 0.85 (25%) in ωB97M(2) and 0.32 (9.4%) in CCSD(T). On the 3 that burn ligands, the mean absolute error was 1.68 eV (2.7% of the mean size) in ωB97M-V, 1.68 (2.7%) in ωB97M(2) and 0.32 (2.1%) in CCSD(T) (on the 1 that gave a value). No scored case had Rh or Ir. The double hybrid ωB97M(2) can break down on Ni and Co complexes: it gives 4.0 eV for Ni(CO)4 → Ni + 4 CO, over twice CCSD(T)'s 1.9. No scored case had Co.", "enthalpy_at_25_°C_eV": {"CCSD(T)": 0.22, "ωB97M-V": 0.29, "ωB97M(2)": 0.5}}}, "doses": [{"dose": "NiCl2", "sum": "NiCl2(g) → Ni* + Cl2(g)", "steps": [{"step": "NiCl2(g) → NiCl2*", "rev-vdW-DF2": [-4.15, 0.0, 3.4], "r²SCAN+rVV10": [0.0], "optB88-vdW": [-4.03, 0.0, 3.5], "RPBE": [-2.95, 0.0, 3.9]}, {"step": "NiCl2* → NiCl* + Cl*, with no saddle by assumption", "note": "Many starts of NiCl2* fell apart as they relaxed on the learned potential PET-MAD, so the simulation lets it split and rejoin with no saddle, beside any path that has one. DFT didn't test that.", "reaction_energy_eV": {"rev-vdW-DF2": -0.75, "r²SCAN+rVV10": -0.78, "optB88-vdW": -0.76, "RPBE": -0.87}}, {"step": "NiCl* → Ni* + Cl*", "rev-vdW-DF2": [-0.16, 0.71, 5.0, 6.3, 7.2], "r²SCAN+rVV10": [-0.16, 0.83, 3.7, 5.3, 6.3], "optB88-vdW": [-0.19, 0.61, 6.0, 7.2, 8.0], "RPBE": [-0.22, 0.57, 6.5, 7.5, 8.3], "bonds_at_the_saddle": "Ni–Cl 3.47 Å", "log10_prefactor": 12.6}, {"step": "2 Cl* → Cl2(g)", "note": "No minimum was found for Cl2*, whose pieces stand for it.", "rev-vdW-DF2": [4.84, 4.84, -35.6, -26.7, -20.6], "r²SCAN+rVV10": [5.34, 5.34, -40.9, -31.1, -24.3], "optB88-vdW": [4.91, 4.91, -36.3, -27.3, -21.0], "RPBE": [4.3, 4.3, -29.9, -22.0, -16.5], "log10_prefactor": 15.8}]}, {"dose": "SiH3Cl", "sum": "Ni* + SiH3Cl(g) → NiSi(s) + H2(g) + HCl(g)", "steps": [{"step": "SiH3Cl(g) → SiH3Cl*", "rev-vdW-DF2": [-0.35, 0.0, 5.0, 5.0, 4.9], "r²SCAN+rVV10": [-0.37, 0.0, 5.0, 5.0, 4.9], "optB88-vdW": [-0.41, 0.0, 5.0, 5.0, 4.9], "RPBE": [0.18, 0.18, 0.7, 1.3, 1.7]}, {"step": "Ni* → Ni(s)", "reaction_energy_eV": {"rev-vdW-DF2": 0.51, "r²SCAN+rVV10": 0.51, "optB88-vdW": 0.49, "RPBE": 0.59}}, {"step": "NiCl* + SiH3Cl* → NiCl2* + SiH3*", "note": "In DFT further bonds parted beyond its top.", "rev-vdW-DF2": [0.0, 13.0, 13.1, 12.9], "r²SCAN+rVV10": [-0.74, 0.0, 13.0, 13.1, 13.1], "optB88-vdW": [-0.54, 0.0, 13.0, 12.8, 12.5], "RPBE": [-0.4, 0.04, 11.4, 11.3, 11.3], "bonds_at_the_saddle": "Ni–Cl 2.27 Å, Cl–Si 2.77 Å", "log10_prefactor": 13.1}, {"step": "SiH3* → SiH2* + H*", "rev-vdW-DF2": [-0.44, 0.41, 8.4, 9.1, 9.5], "r²SCAN+rVV10": [-0.56, 0.31, 9.4, 9.9, 10.3], "optB88-vdW": [-0.39, 0.54, 7.0, 7.9, 8.6], "RPBE": [-0.4, 0.5, 7.4, 8.2, 8.8], "bonds_at_the_saddle": "Si–H 2.18 Å", "log10_prefactor": 12.6}, {"step": "SiH2* → SiH* + H*", "rev-vdW-DF2": [-0.92, 0.3, 9.6, 10.0, 10.4], "r²SCAN+rVV10": [-1.16, 0.25, 10.1, 10.5, 10.8], "optB88-vdW": [-0.81, 0.41, 8.3, 9.0, 9.5], "RPBE": [-0.87, 0.34, 9.1, 9.6, 10.0], "bonds_at_the_saddle": "Si–H 1.81 Å", "log10_prefactor": 12.7}, {"step": "SiH* → Si* + H*", "rev-vdW-DF2": [-0.28, 0.56, 7.5, 8.5, 9.2], "r²SCAN+rVV10": [-0.32, 0.56, 7.5, 8.5, 9.2], "optB88-vdW": [-0.27, 0.62, 6.9, 8.0, 8.8], "RPBE": [-0.26, 0.6, 7.1, 8.2, 8.9], "bonds_at_the_saddle": "Si–H 2.02 Å", "log10_prefactor": 13.5}, {"step": "NiCl2* + H* → NiCl* + HCl*", "note": "Its top is the highest of several saddles.", "rev-vdW-DF2": [1.14, 1.18, 1.5, 3.6, 5.0], "r²SCAN+rVV10": [1.37, 1.37, -0.5, 1.9, 3.6], "optB88-vdW": [1.16, 1.21, 1.2, 3.3, 4.8], "RPBE": [0.94, 1.08, 2.6, 4.4, 5.8], "bonds_at_the_saddle": "Ni–Cl 2.37 Å, Cl–H 1.49 Å", "log10_prefactor": 14.0}, {"step": "HCl* → HCl(g)", "rev-vdW-DF2": [0.28, 0.28, 11.5, 11.9, 12.1], "r²SCAN+rVV10": [0.29, 0.29, 11.3, 11.7, 12.0], "optB88-vdW": [0.31, 0.31, 11.2, 11.6, 11.9], "RPBE": [-0.04, 0.0, 13.0, 13.1, 13.1], "log10_prefactor": 14.3}, {"step": "2 H* → H2*", "rev-vdW-DF2": [1.15, 1.33, -0.4, 2.0, 3.7], "r²SCAN+rVV10": [1.43, 1.52, -2.3, 0.4, 2.3], "optB88-vdW": [1.15, 1.39, -1.0, 1.5], "RPBE": [1.08, 1.35, -0.6, 1.8, 3.5], "bonds_at_the_saddle": "H–H 0.88 Å", "log10_prefactor": 13.7}, {"step": "H2* → H2(g)", "rev-vdW-DF2": [0.07, 0.07, 10.9, 10.9, 10.8], "r²SCAN+rVV10": [0.06, 0.06, 11.0, 11.0, 10.9], "optB88-vdW": [0.08, 0.08, 10.7, 10.7, 10.7], "RPBE": [-0.02, 0.0, 11.8, 11.6, 11.4], "log10_prefactor": 11.5}, {"step": "1/2 Ni(s) + Si* → 1/2 NiSi2(s)", "times": "2", "reaction_energy_eV": {"rev-vdW-DF2": -0.02, "r²SCAN+rVV10": 0.07, "optB88-vdW": -0.04, "RPBE": 0.0}}, {"step": "NiSi2(s) → NiSi(s) + Si*", "reaction_energy_eV": {"rev-vdW-DF2": -0.47, "r²SCAN+rVV10": -0.5, "optB88-vdW": -0.44, "RPBE": -0.46}}]}]}, "competing_reactions": {"fastest_steps_of_each_reactant_and_ligand": {"NiCl2*": [{"step": "NiCl2* → NiCl* + Cl*, with no saddle by assumption", "values": "as above"}, {"step": "NiCl2* → NiCl* + Cl*", "rev-vdW-DF2": [-0.75, 0.2, 10.4, 10.8, 11.1], "r²SCAN+rVV10": [-0.78, 0.25, 9.9, 10.4, 10.7], "optB88-vdW": [-0.76, 0.21, 10.3, 10.7, 11.0], "RPBE": [-0.87, 0.18, 10.6, 11.0, 11.2], "bonds_at_the_saddle": "Ni–Cl 2.62 Å", "log10_prefactor": 12.6}, {"step": "NiCl2* + SiH3* → NiCl* + SiH3Cl*", "note": "In DFT further bonds parted beyond its top.", "rev-vdW-DF2": [7.3, 8.5, 9.1], "r²SCAN+rVV10": [0.74, 0.74, 5.6, 7.1, 8.2], "optB88-vdW": [0.54, 0.54, 7.8, 8.6, 9.0], "RPBE": [0.4, 0.44, 7.6, 8.3, 8.8], "bonds_at_the_saddle": "Ni–Cl 2.27 Å, Cl–Si 2.77 Å", "log10_prefactor": 13.6}, {"step": "NiCl2* → NiCl2(g)", "rev-vdW-DF2": [4.15, 4.15, -26.4, -18.8, -13.5], "r²SCAN+rVV10": [-25.4, -18.0, -12.8], "optB88-vdW": [4.03, 4.03, -25.1, -17.8, -12.7], "RPBE": [2.95, 2.95, -13.6, -8.3, -4.6], "log10_prefactor": 17.6}], "SiH3Cl*": [{"step": "SiH3Cl* → SiH3Cl(g)", "rev-vdW-DF2": [0.35, 0.35, 11.6, 12.1, 12.4], "r²SCAN+rVV10": [0.37, 0.37, 11.5, 12.0, 12.3], "optB88-vdW": [0.41, 0.41, 11.0, 11.6, 11.9], "RPBE": [-0.18, 0.0, 13.0, 13.1, 13.1], "log10_prefactor": 15.2}, {"step": "SiH3Cl* → SiH2Cl* + H*", "rev-vdW-DF2": [-1.26, 0.17, 9.8, 10.1, 10.3], "r²SCAN+rVV10": [-1.47, 0.14, 10.2, 10.4, 10.6], "optB88-vdW": [-1.24, 0.22, 9.2, 9.6, 9.9], "RPBE": [-1.21, 0.27, 8.8, 9.3, 9.6], "bonds_at_the_saddle": "Si–H 1.50 Å", "log10_prefactor": 11.6}, {"step": "SiH3Cl* → SiH3* + Cl*", "rev-vdW-DF2": [-1.33, 6.8, 7.7, 8.3], "r²SCAN+rVV10": [-1.53, 0.44, 7.2, 8.0, 8.6], "optB88-vdW": [-1.3, 0.55, 6.1, 7.1, 7.8], "RPBE": [-1.27, 0.61, 5.5, 6.6, 7.4], "bonds_at_the_saddle": "Si–Cl 2.31 Å", "log10_prefactor": 11.9}]}, "the_precursor_alone": {"about": "One dose and purge of the precursor on the clean face at 400 °C, in rev-vdW-DF2's simulation.", "gases_given_off_less_taken_up_per_nm2": {"NiCl2(g)": -32, "Cl2(g)": 17, "SiCl4(g)": 6.2, "[NiCl2]2(g)": -0.13, "SiCl2(g)": 0.024}, "left_on_each_nm2": {"Ni*": 7.8, "NiCl*": 3.6, "NiCl2*": 0.92}, "doubt": "For its gases to leave at 400 °C, the model's crowding has to weaken their binding: Cl2's by at least 2.6 eV. On a real face they may stay, or react in another way.", "one_of_its_routes": "NiCl2(g) → Ni* + Cl2(g)", "steps": [{"step": "NiCl2(g) → NiCl2*", "values": "as above"}, {"step": "NiCl2* → NiCl* + Cl*, with no saddle by assumption", "values": "as above"}, {"step": "NiCl* → Ni* + Cl*", "values": "as above"}, {"step": "2 Cl* → Cl2(g)", "values": "as above"}]}, "by_thermodynamics": {"about": "Each reactant's most favourable overall reaction by itself or with the film, whatever its rate, among the calculated solids and this network's gases, by rev-vdW-DF2's free energy at 300 °C.", "NiCl2": {"reaction": "2 NiSi(s) + NiCl2(g) → 3/2 Ni2Si(s) + 1/2 SiCl4(g)", "electronic energy, and free energy at 200, 300 and 400 °C with each gas at 1 bar, in eV": {"rev-vdW-DF2": [-3.32, -2.82, -2.72, -2.62], "r²SCAN+rVV10": [-3.12, -2.62, -2.52, -2.42], "optB88-vdW": [-3.21, -2.71, -2.61, -2.51], "RPBE": [-2.79, -2.29, -2.2, -2.1]}, "agreement": "The functionals agree on the sign at 300 °C, where they differ by up to 0.52 eV, or 21% of its mean size."}, "SiH3Cl": {"reaction": "3/4 NiSi(s) + SiH3Cl(g) → 3/4 NiSi2(s) + 1/4 SiCl4(g) + 3/2 H2(g)", "electronic energy, and free energy at 200, 300 and 400 °C with each gas at 1 bar, in eV": {"rev-vdW-DF2": [-0.2, -0.54, -0.6, -0.66], "r²SCAN+rVV10": [-0.25, -0.59, -0.65, -0.71], "optB88-vdW": [-0.09, -0.43, -0.49, -0.55], "RPBE": [-0.02, -0.36, -0.42]}}}, "decomposition_in_the_gas": {"method": "Single points in Gaussian bases in our DFT code, on PBE0-D3(BJ) structures, for the single steps that a search with the learned potential OrbMol-v2 found likeliest. Saddles have transition-state theory's rates, and bonds that break without one a ceiling, from rejoining at every collision. The rates are for 10 Pa of the vapour in 100 Pa of N2, and are forward ones alone, so less is lost where the products rejoin. Surfaces, chains and routes of several steps aren't counted, and can be far faster. Against 5 measured rates of silanes' and aluminium alkyls' eliminations at high pressure, the rates were off by a mean factor of 18.1 in ωB97M-V, 19.8 in PBE0-D3(BJ) and 86.0 in r²SCAN-D4. As free-energy barriers, in ωB97M-V, 8 differences between them of over 0.2 eV (0.68 on average) were 29% off, and 100% had the right sign. So ωB97M-V missed our pass mark (tenfold, with differences under 50% off and 85% right in sign). No transition metal's rate was checked, nor the slowing at low pressure. These rates aren't in the simulation.", "NiCl2": {"fastest_at_400_°C": "NiCl2 → NiCl + Cl", "doubts": ["These are the rates of the route through single NiCl2 alone, and neither the vapour's rate nor a ceiling on it: at 300 °C it's mostly oligomers, which may decompose far faster by themselves."], "log10 of the calculated channels' forward rate per second at 200, 300 and 400 °C": {"ωB97M-V": [-29.8, -21.9, -16.8], "PBE0-D3(BJ)": [-31.4, -23.2, -17.9], "r²SCAN-D4": [-35.1, -26.2, -20.6], "ωB97M(2)": [-28.6, -20.9, -16.0], "CCSD(T)": [-32.5, -24.1, -18.7]}, "notes_on_the_results": {"doubts": ["The splitting of Ni2Cl4 isn't counted as decomposition. In ωB97M-V, under 0.1% of the formula units in 10 Pa are single NiCl2 at 100 °C, and 96.7% at 400 °C. The total lacks their reactions with each other, and the oligomers' own channels."]}}, "SiH3Cl": {"fastest_at_400_°C": "SiH3Cl → SiHCl + H2", "log10 of the calculated channels' forward rate per second at 200, 300 and 400 °C": {"ωB97M-V": [-16.1, -11.2, -7.7], "PBE0-D3(BJ)": [-14.9, -10.2, -6.9], "r²SCAN-D4": [-14.4, -9.8, -6.6], "ωB97M(2)": [-17.2, -12.1, -8.5], "CCSD(T)": [-16.5, -11.5, -8.0]}}}}, "simulated_growth": {"about": "Simulated every 25 °C. Growth is the metal's atoms a nm² in the last cycle, and counts from 0.15. It's unlimited, as in chemical vapour deposition, if it's over 30 or if a dose of the precursor by itself still deposits over a quarter as much after 200 to 1,900 s of it, on the shared steps, which lack any traps or routes that this cycle's add. That deposit may then still be changing, by tenfold or more. What one reactant deposits otherwise is named at about that share, and etching is a net loss of the metal. Such rates assume an endless supply of gas. Self-limited growth needn't be saturated, since the cycle may clear the residues that stop a reactant by itself. A window is where growth is self-limited, the metal's share of the deposit is within 9 at.% of the film's, the precursor doesn't go on depositing with its residues, and no foreign solid is named. One is named only if it's favoured at the end of every dose (in unlimited growth, of the precursor's), among the elements and the incomplete set of compounds, nearly all binary, that were calculated. The face also has to hold over one atom a nm² of each of its foreign elements, even if only in whole ligands, so a solid may be favoured within a window too. Of several, the one that gains most for each of its atoms is named, though another may be more stable. Where the cycles swing, and no solid passes that test in all of them, one that passes it in over half of them is named. All four functionals put every checked deposition from a halide, a carbonyl or RuO4 too far uphill, by about half of its enthalpy's mean size, so a lack of growth, or etching, may be false even where they agree.", "doubt": "At 375 to 550 °C in rev-vdW-DF2; 325 and 400 °C in r²SCAN+rVV10; 275 and 375 to 475 °C in optB88-vdW the deposit's ratio of Si to Ni is over an eighth off 1, so some or all of it is another silicide or the metal, though it counts as NiSi. For this halide the functionals may err downhill. rev-vdW-DF2's enthalpy of NiCl2(g) → Ni(s) + Cl2(g) at 25 °C is 0.29 eV, 63% under CCSD(T)'s 0.78 (which uses the metal's measured sublimation), and optB88-vdW's is near it. So their growth, above all by the precursor alone, may be false or begin too cold. Any metal from the precursor by itself grows at this compound face's rates, though it would soon cover the face, so such growth may be false. In rev-vdW-DF2 NiCl2's dose is over 10,000 times its vapour pressure at 50 to 275 °C, so it would probably just condense there. The model doesn't let it, so any growth there may be false. Growth counts as self-limited at 250 to 275 °C in rev-vdW-DF2, though it's unlimited at a lower temperature. Only thresholds tell the two apart, so it may still rise in step with the dose. In rev-vdW-DF2 at 250 to 400 °C a dose converts or removes nearly all of the main solid in the one layer within reach, so with a deeper reach it might go on. Whether rev-vdW-DF2 has a window rests on which adsorbates are assumed to crowd each other.", "rev-vdW-DF2": {"outcomes": {"50 to 150 °C": "no growth of NiSi, with solid NiCl2 favoured", "175 to 225 °C": "unlimited growth, off the film's composition, with solid NiCl2 favoured", "250 °C": "self-limited growth, off the film's composition; a dose converts or removes nearly all of the main solid within reach, so the amounts may depend on that assumed depth", "300 °C": "unlimited growth, with solid NiCl2 favoured; a dose converts or removes nearly all of the main solid within reach, so the amounts may depend on that assumed depth", "325 to 550 °C": "unlimited growth; a dose converts or removes nearly all of the main solid within reach, so the amounts may depend on that assumed depth", "575 to 650 °C": "unlimited growth, off the film's composition; a dose converts or removes nearly all of the main solid within reach, so the amounts may depend on that assumed depth"}, "°C": [100, 150, 200, 250, 300, 350, 400], "Ni in a cycle": [0, 0.095, 0.97, 17, 25, 29, 36], "Si in a cycle": [0, 0, 0.0068, 10, 25, 32, 41], "Ni from the precursor alone": [0.026, 0.023, 0.59, 3.0, 6.7, 11, 16], "at_150_°C_where_the_cycles_give_no_growth": {"left_on_each_nm2": {"Ni*": 7.8, "NiCl2*": 4.5, "SiCl3*": 3.3}, "most_limiting_step": "SiH3Cl* → SiH2Cl* + H*, in the dose and purge of SiH3Cl. Its barrier on the bare face is 0.17 eV. Made ten times faster both ways, it raises the growth a few cycles later from 0.095 to 0.28, the most of 12 tried that pile up no residue. Over the last 20 of 200 more cycles the mean growth is 0.28 with that haste, and 0.094 without."}}, "r²SCAN+rVV10": {"outcomes": {"50 to 225 °C": "no growth of NiSi, with solid NiCl2 favoured", "250 °C": "self-limited growth, off the film's composition, with solid NiCl2 favoured", "275 °C": "self-limited growth, off the film's composition", "300 °C": "self-limited growth, off the film's composition; a dose converts or removes nearly all of the main solid within reach, so the amounts may depend on that assumed depth", "325 to 400 °C": "self-limited growth; a dose converts or removes nearly all of the main solid within reach, so the amounts may depend on that assumed depth", "425 to 600 °C": "self-limited growth, off the film's composition; a dose converts or removes nearly all of the main solid within reach, so the amounts may depend on that assumed depth", "625 to 650 °C": "unlimited growth, off the film's composition; a dose converts or removes nearly all of the main solid within reach, so the amounts may depend on that assumed depth"}, "°C": [100, 150, 200, 250, 300, 350, 400], "Ni in a cycle": [0, 0, 0.0074, 0.3, 6.0, 10, 12], "Si in a cycle": [0, 0, 0, 0.1, 3.5, 9.7, 15], "Ni from the precursor alone": [0, 0, 0, -0.012, 0.0057, 0, 0], "still_changing_in_the_last_cycle": "175 and 225 °C", "at_225_°C_where_the_cycles_give_no_growth": {"left_on_each_nm2": {"Ni*": 7.8, "SiCl3*": 3.3, "NiCl*": 0.44}, "most_limiting_step": "NiCl* + SiH3Cl* → NiCl2* + SiH3*, in the dose and purge of SiH3Cl. Its barrier on the bare face is 0.00 eV. Made ten times faster both ways, it raises the growth a few cycles later from 0.092 to 0.39, the most of 14 tried that pile up no residue. Over the last 20 of 200 more cycles the mean growth is 0.23 with that haste, and 0.092 without."}}, "optB88-vdW": {"outcomes": {"50 to 175 °C": "no growth of NiSi, with solid NiCl2 favoured", "200 to 225 °C": "self-limited growth, off the film's composition", "250 °C": "self-limited growth, off the film's composition; a dose converts or removes nearly all of the main solid within reach, so the amounts may depend on that assumed depth", "275 to 475 °C": "self-limited growth; a dose converts or removes nearly all of the main solid within reach, so the amounts may depend on that assumed depth", "500 °C": "self-limited growth, off the film's composition; a dose converts or removes nearly all of the main solid within reach, so the amounts may depend on that assumed depth", "525 to 650 °C": "unlimited growth, off the film's composition; a dose converts or removes nearly all of the main solid within reach, so the amounts may depend on that assumed depth"}, "°C": [100, 150, 200, 250, 300, 350, 400], "Ni in a cycle": [0.0088, 0.058, 0.36, 10, 16, 19, 26], "Si in a cycle": [0, 0, 0, 6.0, 16, 21, 31], "Ni from the precursor alone": [0, 0.0091, 0.068, 0.3, 0.74, 1.4, 2.3], "where_the_layer_swings_from_cycle_to_cycle_so_that_the_last_ones'_mean_is_given": "625 °C", "at_175_°C_where_the_cycles_give_no_growth": {"left_on_each_nm2": {"Ni*": 7.0, "NiCl2*": 4.2, "SiCl3*": 3.3, "NiCl*": 0.052}, "most_limiting_step": "SiH3Cl* → SiH2Cl* + H*, in the dose and purge of SiH3Cl. Its barrier on the bare face is 0.22 eV. Made ten times faster both ways, it raises the growth a few cycles later from 0.15 to 0.41, the most of 12 tried that pile up no residue. Over the last 20 of 200 more cycles the mean growth is 0.41 with that haste, and 0.15 without."}}, "RPBE": {"outcomes": {"50 to 200 °C": "no growth of NiSi", "225 to 350 °C": "self-limited growth, off the film's composition", "375 to 650 °C": "self-limited growth, off the film's composition; a dose converts or removes nearly all of the main solid within reach, so the amounts may depend on that assumed depth"}, "°C": [100, 150, 200, 250, 300, 350, 400], "Ni in a cycle": [0, 0, 0.088, 0.3, 0.7, 1.6, 3.5], "Si in a cycle": [0, 0, 0.034, 0.12, 0.27, 0.67, 1.7], "Ni from the precursor alone": [0, -0.022, -0.045, -0.03, 0, 0, 0], "still_changing_in_the_last_cycle": "175 °C", "at_200_°C_where_the_cycles_give_no_growth": {"left_on_each_nm2": {"Ni*": 5.8, "NiCl*": 4.7, "SiCl3*": 0.59, "H*": 0.088}}}, "rev-vdW-DF2, if every adsorbate crowds every other": {"50 to 150 °C": "no growth of NiSi, with solid NiCl2 favoured", "175 °C": "no growth of NiSi", "200 to 300 °C": "unlimited growth, off the film's composition, with solid NiCl2 favoured", "325 to 650 °C": "unlimited growth, off the film's composition"}, "rev-vdW-DF2, if a metal atom can join or leave the film with one halogen, as at a kink": {"50 to 125 °C": "no growth of NiSi, with solid NiCl2 favoured", "150 to 200 °C": "unlimited growth, off the film's composition, with solid NiCl2 favoured", "225 to 250 °C": "self-limited growth, off the film's composition; a dose converts or removes nearly all of the main solid within reach, so the amounts may depend on that assumed depth", "275 to 300 °C": "self-limited growth; a dose converts or removes nearly all of the main solid within reach, so the amounts may depend on that assumed depth", "325 to 550 °C": "unlimited growth; a dose converts or removes nearly all of the main solid within reach, so the amounts may depend on that assumed depth", "575 to 650 °C": "unlimited growth, off the film's composition; a dose converts or removes nearly all of the main solid within reach, so the amounts may depend on that assumed depth"}}, "one_simulated_cycle": {"about": "Cycle 45 of rev-vdW-DF2's simulation at 275 °C, on each nm². Only the largest amounts are given.", "doses": [{"dose": "NiCl2", "gases_given_off_less_taken_up": {"NiCl2(g)": -15, "Cl2(g)": 12, "SiCl4(g)": 4.0, "[NiCl2]2(g)": -3.0, "SiCl2(g)": 0.44, "HCl(g)": 0.035}, "left_after_its_purge": {"Ni*": 7.8, "SiCl3*": 1.7, "NiCl*": 0.47}, "change_in_solids": {"NiSi(s)": -6.2, "Ni(s)": 4.3, "Ni3Si(s)": 4.1, "Ni2Si(s)": -0.63, "Ni3Si2(s)": -0.15}}, {"dose": "SiH3Cl", "gases_given_off_less_taken_up": {"H2(g)": 46, "SiH3Cl(g)": -35, "HCl(g)": 13, "SiCl2(g)": 11, "SiHCl3(g)": 0.027, "SiCl4(g)": 0.025}, "left_after_its_purge": {"Cl*": 5.0, "SiCl2*": 2.2, "SiCl*": 1.1, "Ni*": 0.83, "SiCl3*": 0.33, "NiCl*": 0.2}, "change_in_solids": {"NiSi(s)": 23, "Ni(s)": -4.3, "Ni3Si(s)": -4.1, "Ni2Si(s)": 2.3, "Ni3Si2(s)": 0.55}}]}, "simulated_window_up_to_400_°C": {"rev-vdW-DF2": "275 °C", "r²SCAN+rVV10": "325 to 400 °C", "optB88-vdW": "275 to 400 °C", "RPBE": "none", "agreement": "The functionals disagree on whether there is one.", "rev-vdW-DF2, if every adsorbate crowds every other": "none", "rev-vdW-DF2, if a metal atom can join or leave the film with one halogen, as at a kink": "275 to 300 °C", "caveat": "Within rev-vdW-DF2's window, a long dose of the precursor by itself favours solid NiCl2. So it would condense at this pressure.", "solids_within_a_cycle": "At 275 °C rev-vdW-DF2 favours solid NiCl2 after NiCl2, by 0.15 eV an atom. The model keeps such atoms on top, for another dose to remove, so a real film may be less pure, or that solid.", "self-limited growth, without the window's other conditions": {"rev-vdW-DF2": "250 to 275 °C", "r²SCAN+rVV10": "250 to 400 °C", "optB88-vdW": "200 to 400 °C", "RPBE": "225 to 400 °C"}}}